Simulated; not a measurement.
{"formula": "MnGe4Se5", "space_group": "I4", "property": "magnetic ground state among collinear orders", "method": {"name": "r²SCAN", "program": "dft", "known_error": "On insulators without a U in our tests, it told rightly whether a magnet has a net moment or is an antiferromagnet in 124 of 135, missed measured ordered moments by 0.4 μB on average, and gave an order to 9 of 22 that really have none. Its competing phases and elements may have used any of our builds. Put on one zero, their energies agreed within 0.13 meV per atom in nine of ten, but about one magnetic run in fifty ended in another state."}, "notes": ["The moments are spins alone, and a site's is that within a sphere whose radius is about 0.4 of its atom's shortest bond."], "caution": "Some of these results are doubtful; see the notes after them.", "structure": {"cell": {"a": 8.882, "c": 5.713}, "sites": [["Mn", "2a", 0, 0, 0], ["Ge", "8c", 0.1099, 0.2924, 0.4809], ["Se", "2a", 0, 0, 0.5217], ["Se", "8c", 0.1002, 0.2871, 0.0315]], "relaxed_in": "r²SCAN", "starting_structure": "a calculated one from the Alexandria database"}, "values": {"magnetic_order": "antiferromagnetic", "kind_of_order_is_decided_in_this_method": true, "net_moment_μB_per_formula_unit": 0.0, "site_moments_μB": {"Mn": [4.39, -4.39]}, "list_of_orders": [{"order": "the ground state's order (spins opposed in all of the Mn–Mn pairs at 5.71 Å and half at 6.90 Å)", "energy_meV_per_magnetic_atom": -20}, {"order": "spins opposed in none of the Mn–Mn pairs at 5.71 Å and half at 6.90 Å", "energy_meV_per_magnetic_atom": -1.8}, {"order": "parallel spins", "energy_meV_per_magnetic_atom": 0}, {"order": "spins opposed in none of the Mn–Mn pairs at 5.71 Å and all at 6.90 Å", "energy_meV_per_magnetic_atom": 0.4}]}, "ground_state": {"method": "r²SCAN", "program": "dft", "energy_above_hull_meV_per_atom": 87}, "notes_on_the_results": {"notes": ["By their coarse meshes of k-points, the list's energies can be several meV off.", "Spins are opposed in all of the Mn–Mn pairs at 5.71 Å and in half at 6.90 Å. The spins form alternating (101) layers, 4.8 Å apart. The pairs that Se bridges at over 140° are Mn–Se–Mn at 5.71 Å (180°), all opposed.", "This is the lowest state found from four collinear starts. The list's distances and energies, per Mn, are from rougher runs with fewer k-points, on the structure relaxed from parallel spins. With the full k-points, and relaxed only where that promised a gain, this state lies 21 meV per Mn below parallel spins. Relaxing this order promised next to no gain, so its structure is the one to which the parallel start relaxed.", "Without a U, the gap in r²SCAN of a compound with moments on an open d shell can be several times too narrow."]}}